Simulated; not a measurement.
{"material": "amorphous SiO₂ on SiGe₃", "family": "amorphous insulators on silicon, germanium and other cubic channels", "design": {"channel": "SiGe3", "host": "Si", "guest": "Si", "share": 0.5, "nitrogen": 0}, "what": "one periodic stack of amorphous SiO₂ and SiGe₃(001), with two interfaces", "formula": "Ge64O108Si70", "method": "A stack is periodic, with two abrupt interfaces on SiGe₃(001), and has no native oxide, interlayer, hydrogen or fixed charge. The insulator has just enough extra anions to take the electrons of the faces' cut bonds. The channel is an unstrained, ordered cell of eight atoms, and not a random alloy. The insulator was melted and quenched between the faces by the learned potential PET-MAD, with every mass set to 25 u, under restraints that keep the channel whole, its back bonds free of anions, the anions apart and the film unpolarised. Then r²SCAN relaxed it for up to about eight steps at one k-point, with the channel's inner planes held, and lined up the two sides by the potentials at their atoms. The insulator's edges are medians over 6 cells of the glass alone, which PET-MAD quenched and r²SCAN relaxed. They are from PBE0 with 1/ε∞ of exact exchange, in one snapshot of PET-MAD's zero-point and 300 K vibrations. The channel's edges are HSE06's at r²SCAN's lattice, with the valence edge raised as spin–orbit coupling raises r²SCAN's. The code is our DFT code, but for the channel's lattice and spin–orbit shift and the glass's ε∞, which are VASP's.", "check_against_measurements": {"summary": "This method failed its check, against internal photoemission from one group on 12 channels and photoemission from seven groups on silicon. Between channels, a change in the insulator's conduction edge over the channel's valence edge was 0.68 eV off (root mean square), where 0.5 was allowed and predicting no change gives 0.70. A change of insulator was 0.69 eV off for electrons, against 0.64, and 0.87 for holes, against 0.92. Without silica, both were about twice as far off as predicting no change. Against internal photoemission, the conduction edges of insulators other than silica lay 0.5 eV too low on silicon, on average, and 0.5 eV too high on germanium. Barriers for holes were 0.7 eV too high on average, and Al₂O₃'s and HfO₂'s on silicon 0.9 to 2.3 eV too high. Nine of the alloy channels weren't compared, SiGe among them. The channel's gap, which the barrier for electrons subtracts, is unchecked, as are the density, the permittivity and the bonds.", "properties": {}}, "caveats": ["The potential feels no long-range field, and it sets where the ions near the interface end up, and so the interface's dipole. Melting eight pairs again in r²SCAN moved their mean barriers by up to 0.7 eV, and the standard errors leave that out.", "A stack has a gap if r²SCAN gives it over 0.3 eV at its one k-point. The others are averaged in, and the mean is unsound if they are the majority.", "By our own rule, a cell is partly crystallised if its cations' strongest Bragg peak is over half a perfect crystal's. Glassy ones have 0.15 to 0.4 of it, and some lie between.", "The hybrid's gaps of these glasses can miss those of real films by about 2 eV either way. Silica's is 9.9 eV against a measured 8.9 (Afanas'ev and Stesmans, 2000)."], "this_stack": {"electron_barrier_ev": 3.238, "hole_barrier_ev": 5.775, "r2scan_gap_at_one_k_point_ev": 0.742}, "mean_of_all_stacks": {"electron_barrier_ev": 3.938, "hole_barrier_ev": 5.075, "percent_with_a_gap": 80.0}, "partly_crystallised": false, "strongest_bragg_peak_of_the_cations": 0.207, "mean_atom_of_the_channel_faces": {"bonds_to_insulator_anions": 2.062, "bonds_to_insulator_cations": 0.0, "bonds_along_the_face": 0.0, "share_with_under_four_bonds": 0.062}, "largest_force_left_ev_angstrom": 0.096, "quench_ps": 13.8, "structure_from_learned_potential": {"lattice_angstrom": [[11.229, 0.0, 0.0], [0.0, 11.229, 0.0], [0.0, 0.0, 32.581]], "sites_fractional": [["Ge", 0.0092, 0.0254, 0.4215], ["Ge", 0.2219, 0.2286, 0.4317], ["Ge", 0.074, 0.5506, 0.4384], ["Ge", 0.2247, 0.8076, 0.4295], ["Ge", 0.4671, 0.9677, 0.4338], ["Ge", 0.7777, 0.3073, 0.4358], ["Ge", 0.5285, 0.514, 0.4207], ["Ge", 0.715, 0.7344, 0.4213], ["Ge", 0.3729, 0.1242, 0.3905], ["Ge", 0.3597, 0.6068, 0.3861], ["Ge", 0.8533, 0.1421, 0.3895], ["Ge", 0.8883, 0.6261, 0.3933], ["Si", 0.1223, 0.3758, 0.3901], ["Si", 0.12, 0.8996, 0.3768], ["Si", 0.6425, 0.3765, 0.3827], ["Si", 0.6106, 0.8801, 0.3834], ["Si", 0.2588, 0.0094, 0.342], ["Si", 0.2406, 0.4868, 0.3434], ["Si", 0.747, 0.001, 0.3457], ["Si", 0.7615, 0.5051, 0.3447], ["Ge", 0.9948, 0.2522, 0.3463], ["Ge", 0.0002, 0.7523, 0.3446], ["Ge", 0.5027, 0.2516, 0.3465], ["Ge", 0.4882, 0.7478, 0.3444], ["Ge", 0.1264, 0.1236, 0.3016], ["Ge", 0.3736, 0.3764, 0.3016], ["Ge", 0.1264, 0.6236, 0.3016], ["Ge", 0.3736, 0.8764, 0.3016], ["Ge", 0.6264, 0.1236, 0.3016], ["Ge", 0.8736, 0.3764, 0.3016], ["Ge", 0.6264, 0.6236, 0.3016], ["Ge", 0.8736, 0.8764, 0.3016], ["Ge", 0.0014, 0.9986, 0.2575], ["Ge", 0.2486, 0.2514, 0.2575], ["Ge", 0.0014, 0.4986, 0.2575], ["Ge", 0.2486, 0.7514, 0.2575], ["Ge", 0.5014, 0.9986, 0.2575], ["Ge", 0.7486, 0.2514, 0.2575], ["Ge", 0.5014, 0.4986, 0.2575], ["Ge", 0.7486, 0.7514, 0.2575], ["Ge", 0.3736, 0.1236, 0.2144], ["Ge", 0.3736, 0.6236, 0.2144], ["Ge", 0.8736, 0.1236, 0.2144], ["Ge", 0.8736, 0.6236, 0.2144], ["Si", 0.1264, 0.3764, 0.2144], ["Si", 0.1264, 0.8764, 0.2144], ["Si", 0.6264, 0.3764, 0.2144], ["Si", 0.6264, 0.8764, 0.2144], ["Si", 0.2486, 0.9986, 0.1723], ["Si", 0.2486, 0.4986, 0.1723], ["Si", 0.7486, 0.9986, 0.1723], ["Si", 0.7486, 0.4986, 0.1723], ["Ge", 0.0014, 0.2514, 0.1723], ["Ge", 0.0014, 0.7514, 0.1723], ["Ge", 0.5014, 0.2514, 0.1723], ["Ge", 0.5014, 0.7514, 0.1723], ["Ge", 0.1264, 0.1236, 0.1292], ["Ge", 0.3736, 0.3764, 0.1292], ["Ge", 0.1264, 0.6236, 0.1292], ["Ge", 0.3736, 0.8764, 0.1292], ["Ge", 0.6264, 0.1236, 0.1292], ["Ge", 0.8736, 0.3764, 0.1292], ["Ge", 0.6264, 0.6236, 0.1292], ["Ge", 0.8736, 0.8764, 0.1292], ["Ge", 0.0129, 0.9936, 0.0862], ["Ge", 0.2507, 0.2514, 0.0837], ["Ge", 0.0089, 0.4875, 0.0835], ["Ge", 0.254, 0.7452, 0.0822], ["Ge", 0.5059, 0.9952, 0.0855], ["Ge", 0.7536, 0.2513, 0.0849], ["Ge", 0.4977, 0.499, 0.0847], ["Ge", 0.7542, 0.7478, 0.0847], ["Ge", 0.3836, 0.1187, 0.043], ["Ge", 0.3766, 0.6167, 0.0351], ["Ge", 0.8956, 0.1307, 0.0461], ["Ge", 0.8833, 0.6168, 0.0421], ["Si", 0.148, 0.3844, 0.0372], ["Si", 0.1528, 0.8866, 0.0404], ["Si", 0.628, 0.3793, 0.0444], ["Si", 0.6375, 0.8842, 0.043], ["Si", 0.2661, 0.0178, 0.9942], ["Si", 0.3475, 0.4832, 0.975], ["Si", 0.7908, 0.9907, 0.008], ["Si", 0.7239, 0.5207, 0.0038], ["Ge", 0.0512, 0.2159, 0.0008], ["Ge", 0.0013, 0.7787, 0.0052], ["Ge", 0.4942, 0.2635, 0.0013], ["Ge", 0.5301, 0.7395, 0.0016], ["O", 0.5042, 0.703, 0.6056], ["Si", 0.4996, 0.9908, 0.7567], ["O", 0.3631, 0.6669, 0.6723], ["Si", 0.117, 0.5415, 0.8246], ["Si", 0.5324, 0.8415, 0.5983], ["O", 0.1226, 0.0959, 0.7953], ["O", 0.7395, 0.6557, 0.6299], ["Si", 0.095, 0.5014, 0.7347], ["Si", 0.4012, 0.9667, 0.6724], ["O", 0.6179, 0.6264, 0.4434], ["O", 0.8462, 0.9851, 0.7239], ["O", 0.7456, 0.2107, 0.6167], ["O", 0.8689, 0.6336, 0.9493], ["O", 0.4634, 0.0098, 0.4864], ["O", 0.5989, 0.3916, 0.8814], ["Si", 0.995, 0.2996, 0.9131], ["O", 0.8075, 0.2356, 0.5377], ["Si", 0.3024, 0.4486, 0.573], ["O", 0.4996, 0.3062, 0.8175], ["O", 0.0179, 0.8022, 0.95], ["O", 0.789, 0.0158, 0.8801], ["O", 0.1359, 0.2978, 0.8994], ["Si", 0.4383, 0.2374, 0.568], ["Si", 0.8722, 0.6522, 0.7172], ["Si", 0.46, 0.9085, 0.9298], ["Si", 0.7518, 0.9554, 0.5605], ["O", 0.4642, 0.4895, 0.9426], ["O", 0.2042, 0.4914, 0.86], ["O", 0.1554, 0.8273, 0.476], ["O", 0.2761, 0.2994, 0.4767], ["Si", 0.6456, 0.3018, 0.6315], ["O", 0.9312, 0.7227, 0.8782], ["O", 0.5539, 0.5499, 0.6639], ["O", 0.2728, 0.9495, 0.5299], ["O", 0.9153, 0.7234, 0.6767], ["O", 0.9542, 0.903, 0.4525], ["O", 0.2173, 0.7072, 0.5385], ["O", 0.9792, 0.2315, 0.5946], ["O", 0.7786, 0.8868, 0.8131], ["Si", 0.1376, 0.237, 0.7931], ["O", 0.5879, 0.2808, 0.6773], ["O", 0.418, 0.1298, 0.8598], ["O", 0.6728, 0.2286, 0.4708], ["Si", 0.7395, 0.7632, 0.7906], ["O", 0.3534, 0.9778, 0.9556], ["Si", 0.393, 0.3684, 0.4951], ["O", 0.7184, 0.4254, 0.6331], ["O", 0.4732, 0.2761, 0.5214], ["O", 0.9928, 0.6028, 0.7383], ["Si", 0.6121, 0.393, 0.8311], ["O", 0.4255, 0.1101, 0.6704], ["O", 0.8517, 0.0414, 0.5801], ["Si", 0.8447, 0.5049, 0.9297], ["O", 0.633, 0.9335, 0.7486], ["O", 0.8232, 0.0611, 0.4803], ["Si", 0.0134, 0.7899, 0.5857], ["O", 0.9949, 0.953, 0.8386], ["O", 0.6642, 0.0508, 0.535], ["O", 0.0813, 0.5568, 0.4931], ["O", 0.1655, 0.4911, 0.5681], ["Si", 0.8731, 0.2588, 0.8277], ["O", 0.3146, 0.3055, 0.5803], ["O", 0.9048, 0.2632, 0.8764], ["O", 0.2402, 0.4784, 0.9404], ["O", 0.8757, 0.8757, 0.0086], ["O", 0.9956, 0.1584, 0.7276], ["O", 0.5132, 0.1332, 0.7441], ["Si", 0.9018, 0.7564, 0.9257], ["O", 0.757, 0.4411, 0.9621], ["O", 0.4895, 0.9092, 0.6391], ["O", 0.7728, 0.554, 0.7017], ["Si", 0.7144, 0.9545, 0.7074], ["O", 0.0041, 0.2908, 0.8058], ["O", 0.1183, 0.1167, 0.448], ["Si", 0.8141, 0.7703, 0.6449], ["O", 0.7748, 0.0445, 0.9618], ["O", 0.2556, 0.2713, 0.8215], ["Si", 0.1806, 0.8427, 0.5241], ["Si", 0.0834, 0.262, 0.7106], ["O", 0.0592, 0.8758, 0.5486], ["Si", 0.1363, 0.9274, 0.6481], ["Si", 0.6971, 0.546, 0.6586], ["Si", 0.2296, 0.4061, 0.898], ["O", 0.7261, 0.8538, 0.6722], ["O", 0.1498, 0.6783, 0.8182], ["O", 0.4786, 0.7805, 0.9512], ["Si", 0.5437, 0.1548, 0.6952], ["O", 0.731, 0.839, 0.4611], ["O", 0.7895, 0.6534, 0.8176], ["Si", 0.1298, 0.9763, 0.8216], ["O", 0.4694, 0.423, 0.4587], ["Si", 0.8457, 0.1851, 0.5827], ["Si", 0.7342, 0.1493, 0.5061], ["Si", 0.0404, 0.1565, 0.6313], ["Si", 0.837, 0.9166, 0.481], ["O", 0.842, 0.1226, 0.814], ["Si", 0.3238, 0.6209, 0.7172], ["O", 0.4259, 0.8988, 0.8812], ["O", 0.6709, 0.8771, 0.5911], ["O", 0.1086, 0.8061, 0.6231], ["O", 0.2236, 0.6445, 0.4228], ["O", 0.4726, 0.8735, 0.5548], ["O", 0.3566, 0.4741, 0.527], ["Si", 0.4119, 0.9859, 0.5326], ["O", 0.5297, 0.2602, 0.9462], ["O", 0.7798, 0.8333, 0.9265], ["O", 0.1405, 0.4745, 0.7816], ["O", 0.5875, 0.977, 0.9268], ["O", 0.9731, 0.221, 0.9529], ["O", 0.1206, 0.2347, 0.6635], ["O", 0.3717, 0.5161, 0.6095], ["O", 0.2358, 0.9944, 0.8549], ["Si", 0.4473, 0.6088, 0.6371], ["O", 0.1606, 0.109, 0.9812], ["O", 0.0597, 0.9468, 0.6904], ["O", 0.4219, 0.9278, 0.7204], ["O", 0.2185, 0.5226, 0.7095], ["Si", 0.8739, 0.611, 0.8534], ["O", 0.5981, 0.734, 0.7858], ["O", 0.3802, 0.7019, 0.8096], ["Si", 0.3849, 0.2585, 0.8421], ["O", 0.3697, 0.3444, 0.887], ["O", 0.1842, 0.2649, 0.7465], ["O", 0.8067, 0.7469, 0.7471], ["O", 0.1934, 0.879, 0.7922], ["O", 0.6536, 0.0661, 0.6845], ["O", 0.9706, 0.4378, 0.9249], ["O", 0.5386, 0.2878, 0.5988], ["O", 0.0065, 0.6567, 0.5657], ["O", 0.8871, 0.8245, 0.6065], ["O", 0.4214, 0.0955, 0.565], ["Si", 0.3798, 0.9943, 0.848], ["O", 0.6372, 0.6276, 0.989], ["Si", 0.4964, 0.6319, 0.7889], ["O", 0.8247, 0.873, 0.5281], ["O", 0.9262, 0.1033, 0.6568], ["O", 0.3789, 0.833, 0.4339], ["O", 0.7934, 0.5293, 0.884], ["O", 0.0248, 0.3931, 0.7126], ["Si", 0.8529, 0.9919, 0.836], ["Si", 0.9566, 0.0438, 0.7008], ["O", 0.2537, 0.7221, 0.7428], ["O", 0.3587, 0.3511, 0.9947], ["O", 0.4401, 0.583, 0.7454], ["O", 0.4388, 0.9727, 0.8019], ["Si", 0.2498, 0.747, 0.7915], ["O", 0.2719, 0.9238, 0.6609], ["O", 0.748, 0.3418, 0.8197], ["Si", 0.7309, 0.9685, 0.9224], ["Si", 0.5035, 0.3724, 0.9172], ["Si", 0.1176, 0.5997, 0.54], ["O", 0.1175, 0.0419, 0.6176], ["O", 0.9796, 0.5271, 0.8369], ["O", 0.5651, 0.5207, 0.8127]]}, "structure_after_r2scan": {"lattice_angstrom": [[11.229, 0.0, 0.0], [0.0, 11.229, 0.0], [0.0, 0.0, 32.581]], "sites_fractional": [["Ge", 0.014, 0.0339, 0.424], ["Ge", 0.2281, 0.2326, 0.4294], ["Ge", 0.0762, 0.5467, 0.4372], ["Ge", 0.2194, 0.8007, 0.4302], ["Ge", 0.4644, 0.9598, 0.4331], ["Ge", 0.7732, 0.307, 0.4397], ["Ge", 0.5348, 0.5179, 0.4245], ["Ge", 0.7221, 0.7376, 0.421], ["Ge", 0.3762, 0.1213, 0.3907], ["Ge", 0.3643, 0.6, 0.3873], ["Ge", 0.8507, 0.144, 0.3914], ["Ge", 0.8929, 0.6282, 0.3943], ["Si", 0.1224, 0.3756, 0.3894], ["Si", 0.119, 0.9015, 0.3786], ["Si", 0.6421, 0.3764, 0.3846], ["Si", 0.6119, 0.8755, 0.3828], ["Si", 0.2587, 0.0088, 0.3422], ["Si", 0.2415, 0.4874, 0.3431], ["Si", 0.7478, 0.002, 0.346], ["Si", 0.7613, 0.5049, 0.3455], ["Ge", 0.9928, 0.2507, 0.3465], ["Ge", 0.0014, 0.753, 0.3447], ["Ge", 0.504, 0.2528, 0.3464], ["Ge", 0.486, 0.7445, 0.3447], ["Ge", 0.1264, 0.1236, 0.3016], ["Ge", 0.3736, 0.3764, 0.3016], ["Ge", 0.1264, 0.6236, 0.3016], ["Ge", 0.3736, 0.8764, 0.3016], ["Ge", 0.6264, 0.1236, 0.3016], ["Ge", 0.8736, 0.3764, 0.3016], ["Ge", 0.6264, 0.6236, 0.3016], ["Ge", 0.8736, 0.8764, 0.3016], ["Ge", 0.0014, 0.9986, 0.2575], ["Ge", 0.2486, 0.2514, 0.2575], ["Ge", 0.0014, 0.4986, 0.2575], ["Ge", 0.2486, 0.7514, 0.2575], ["Ge", 0.5014, 0.9986, 0.2575], ["Ge", 0.7486, 0.2514, 0.2575], ["Ge", 0.5014, 0.4986, 0.2575], ["Ge", 0.7486, 0.7514, 0.2575], ["Ge", 0.3736, 0.1236, 0.2144], ["Ge", 0.3736, 0.6236, 0.2144], ["Ge", 0.8736, 0.1236, 0.2144], ["Ge", 0.8736, 0.6236, 0.2144], ["Si", 0.1264, 0.3764, 0.2144], ["Si", 0.1264, 0.8764, 0.2144], ["Si", 0.6264, 0.3764, 0.2144], ["Si", 0.6264, 0.8764, 0.2144], ["Si", 0.2486, 0.9986, 0.1723], ["Si", 0.2486, 0.4986, 0.1723], ["Si", 0.7486, 0.9986, 0.1723], ["Si", 0.7486, 0.4986, 0.1723], ["Ge", 0.0014, 0.2514, 0.1723], ["Ge", 0.0014, 0.7514, 0.1723], ["Ge", 0.5014, 0.2514, 0.1723], ["Ge", 0.5014, 0.7514, 0.1723], ["Ge", 0.1264, 0.1236, 0.1292], ["Ge", 0.3736, 0.3764, 0.1292], ["Ge", 0.1264, 0.6236, 0.1292], ["Ge", 0.3736, 0.8764, 0.1292], ["Ge", 0.6264, 0.1236, 0.1292], ["Ge", 0.8736, 0.3764, 0.1292], ["Ge", 0.6264, 0.6236, 0.1292], ["Ge", 0.8736, 0.8764, 0.1292], ["Ge", 0.011, 0.9942, 0.0864], ["Ge", 0.2502, 0.2529, 0.0837], ["Ge", 0.0081, 0.4873, 0.0839], ["Ge", 0.2542, 0.7441, 0.0831], ["Ge", 0.5063, 0.9934, 0.0865], ["Ge", 0.7534, 0.251, 0.0862], ["Ge", 0.4962, 0.4989, 0.0853], ["Ge", 0.7539, 0.7479, 0.0849], ["Ge", 0.3841, 0.117, 0.0443], ["Ge", 0.3737, 0.6156, 0.0357], ["Ge", 0.8923, 0.132, 0.0464], ["Ge", 0.8816, 0.6153, 0.0422], ["Si", 0.1484, 0.3896, 0.0366], ["Si", 0.1507, 0.8838, 0.041], ["Si", 0.6271, 0.3772, 0.0458], ["Si", 0.6353, 0.883, 0.0433], ["Si", 0.2621, 0.0178, 0.9968], ["Si", 0.3277, 0.4729, 0.9807], ["Si", 0.7893, 0.9895, 0.0095], ["Si", 0.7203, 0.5194, 0.0056], ["Ge", 0.049, 0.2181, 0.0029], ["Ge", 0.9984, 0.7774, 0.0063], ["Ge", 0.4947, 0.2614, 0.0028], ["Ge", 0.5278, 0.7365, 0.0035], ["O", 0.4831, 0.6971, 0.6068], ["Si", 0.4859, 0.9797, 0.7579], ["O", 0.3393, 0.6558, 0.673], ["Si", 0.1045, 0.54, 0.8272], ["Si", 0.5148, 0.8344, 0.5981], ["O", 0.1229, 0.0956, 0.805], ["O", 0.7237, 0.6493, 0.6303], ["Si", 0.0773, 0.4869, 0.7373], ["Si", 0.3856, 0.9563, 0.6737], ["O", 0.6253, 0.6332, 0.445], ["O", 0.8305, 0.9767, 0.726], ["O", 0.7391, 0.2093, 0.6241], ["O", 0.8674, 0.6275, 0.9506], ["O", 0.4594, 0.0045, 0.486], ["O", 0.5819, 0.4004, 0.8837], ["Si", 0.9854, 0.2917, 0.9144], ["O", 0.7856, 0.2342, 0.5439], ["Si", 0.293, 0.4393, 0.5741], ["O", 0.4899, 0.2931, 0.8227], ["O", 0.0095, 0.8008, 0.9508], ["O", 0.7786, 0.001, 0.8812], ["O", 0.1252, 0.2919, 0.8994], ["Si", 0.424, 0.2248, 0.5678], ["Si", 0.8563, 0.6402, 0.7172], ["Si", 0.4541, 0.9062, 0.9325], ["Si", 0.7345, 0.9511, 0.5613], ["O", 0.4458, 0.4864, 0.9471], ["O", 0.1909, 0.4929, 0.8635], ["O", 0.1401, 0.7958, 0.4757], ["O", 0.2897, 0.3158, 0.4711], ["Si", 0.6269, 0.2916, 0.6338], ["O", 0.9138, 0.7233, 0.8794], ["O", 0.5369, 0.5542, 0.6673], ["O", 0.2604, 0.9374, 0.5229], ["O", 0.9003, 0.712, 0.6771], ["O", 0.9655, 0.9237, 0.4605], ["O", 0.2085, 0.6981, 0.5408], ["O", 0.966, 0.2202, 0.5979], ["O", 0.7633, 0.879, 0.8127], ["Si", 0.1269, 0.2352, 0.7974], ["O", 0.5689, 0.2734, 0.6799], ["O", 0.3864, 0.1198, 0.8609], ["O", 0.6618, 0.229, 0.4734], ["Si", 0.7239, 0.7542, 0.7908], ["O", 0.3467, 0.9753, 0.9577], ["Si", 0.401, 0.3725, 0.4963], ["O", 0.6867, 0.4218, 0.6321], ["O", 0.4669, 0.2699, 0.5231], ["O", 0.9744, 0.5877, 0.739], ["Si", 0.5973, 0.3882, 0.8338], ["O", 0.4075, 0.1001, 0.673], ["O", 0.8289, 0.0348, 0.5851], ["Si", 0.8377, 0.5, 0.9311], ["O", 0.6189, 0.922, 0.7491], ["O", 0.8177, 0.0699, 0.4857], ["Si", 0.0023, 0.7781, 0.5847], ["O", 0.9805, 0.9433, 0.8375], ["O", 0.6484, 0.0484, 0.5368], ["O", 0.0808, 0.5435, 0.4925], ["O", 0.1566, 0.4825, 0.5691], ["Si", 0.8589, 0.2509, 0.8302], ["O", 0.3031, 0.296, 0.581], ["O", 0.8928, 0.2522, 0.8787], ["O", 0.2248, 0.468, 0.9439], ["O", 0.8748, 0.8753, 0.0108], ["O", 0.9963, 0.1335, 0.7318], ["O", 0.4982, 0.1223, 0.7461], ["Si", 0.8922, 0.7529, 0.9277], ["O", 0.7522, 0.4375, 0.9643], ["O", 0.4735, 0.9037, 0.6392], ["O", 0.757, 0.5427, 0.7013], ["Si", 0.7002, 0.9465, 0.7079], ["O", 0.9899, 0.2839, 0.8081], ["O", 0.1241, 0.1256, 0.4495], ["Si", 0.802, 0.762, 0.6447], ["O", 0.7739, 0.0406, 0.9628], ["O", 0.2439, 0.2809, 0.824], ["Si", 0.1686, 0.8288, 0.5226], ["Si", 0.0736, 0.245, 0.7145], ["O", 0.0505, 0.8663, 0.5487], ["Si", 0.1213, 0.9126, 0.649], ["Si", 0.6778, 0.5411, 0.6588], ["Si", 0.2164, 0.4025, 0.9004], ["O", 0.7162, 0.8489, 0.6718], ["O", 0.1359, 0.6769, 0.8195], ["O", 0.4739, 0.7782, 0.9535], ["Si", 0.5263, 0.146, 0.697], ["O", 0.7413, 0.8528, 0.4576], ["O", 0.7732, 0.6469, 0.8192], ["Si", 0.1178, 0.9641, 0.8228], ["O", 0.4964, 0.4406, 0.469], ["Si", 0.8294, 0.1788, 0.5874], ["Si", 0.7192, 0.151, 0.5094], ["Si", 0.0283, 0.1462, 0.6343], ["Si", 0.8382, 0.9271, 0.4832], ["O", 0.8267, 0.1153, 0.816], ["Si", 0.303, 0.6083, 0.7178], ["O", 0.4242, 0.895, 0.8837], ["O", 0.6541, 0.8669, 0.5905], ["O", 0.0965, 0.7933, 0.6229], ["O", 0.2199, 0.6388, 0.422], ["O", 0.453, 0.8658, 0.5551], ["O", 0.3538, 0.4689, 0.5301], ["Si", 0.3975, 0.9764, 0.53], ["O", 0.5258, 0.2611, 0.9472], ["O", 0.7686, 0.8265, 0.9315], ["O", 0.1253, 0.4693, 0.7846], ["O", 0.5807, 0.9767, 0.9305], ["O", 0.9688, 0.2153, 0.9549], ["O", 0.1096, 0.2224, 0.667], ["O", 0.3612, 0.5015, 0.6124], ["O", 0.2242, 0.9562, 0.8566], ["Si", 0.4292, 0.6022, 0.6385], ["O", 0.1597, 0.1117, 0.9837], ["O", 0.0406, 0.9257, 0.6907], ["O", 0.4084, 0.9161, 0.7216], ["O", 0.1999, 0.5072, 0.7116], ["Si", 0.8595, 0.609, 0.8553], ["O", 0.5827, 0.7234, 0.786], ["O", 0.3639, 0.6987, 0.8087], ["Si", 0.3694, 0.2533, 0.8455], ["O", 0.3569, 0.3401, 0.89], ["O", 0.174, 0.2546, 0.7503], ["O", 0.7915, 0.7342, 0.7476], ["O", 0.1739, 0.8751, 0.7887], ["O", 0.6368, 0.0583, 0.6861], ["O", 0.9614, 0.4305, 0.9252], ["O", 0.525, 0.2597, 0.601], ["O", 0.996, 0.6459, 0.5643], ["O", 0.8762, 0.8127, 0.6061], ["O", 0.3979, 0.0851, 0.563], ["Si", 0.3662, 0.9801, 0.8496], ["O", 0.6354, 0.6258, 0.9898], ["Si", 0.4786, 0.6236, 0.7889], ["O", 0.813, 0.8743, 0.529], ["O", 0.9152, 0.0956, 0.6609], ["O", 0.3721, 0.8284, 0.4369], ["O", 0.782, 0.5265, 0.8863], ["O", 0.0085, 0.3733, 0.7179], ["Si", 0.8387, 0.9821, 0.8363], ["Si", 0.9452, 0.0277, 0.7032], ["O", 0.2323, 0.7102, 0.7427], ["O", 0.3548, 0.339, 0.9972], ["O", 0.4199, 0.5731, 0.7461], ["O", 0.427, 0.9617, 0.8035], ["Si", 0.2325, 0.743, 0.7906], ["O", 0.2557, 0.9122, 0.6637], ["O", 0.734, 0.3355, 0.8233], ["Si", 0.7231, 0.9622, 0.925], ["Si", 0.4902, 0.3751, 0.9203], ["Si", 0.1102, 0.5888, 0.5393], ["O", 0.1026, 0.0303, 0.6202], ["O", 0.967, 0.5264, 0.8393], ["O", 0.5458, 0.5111, 0.8125]]}, "definitions": "The barrier for holes is the channel's valence edge less the insulator's, and that for electrons is the insulator's conduction edge less the channel's. By our own rule, the glass's valence edge passes over one filled level for every 20 anions, which in oxides usually puts it 0.2 to 0.7 eV under the highest, and with nitrogen can put it further. Its conduction edge passes over up to as many empty levels that are spread over fewer than ten atoms.", "run_times": ["r²SCAN and HSE06 on the channel's crystal in our DFT code (8 atoms): 227 s on 16 vCPUs (AMD EPYC).", "melt, quench and vibrations of the glass with PET-MAD, 6 runs (117 atoms): 2,438 to 2,602 s each on 4 vCPUs (AMD EPYC).", "r²SCAN relaxation of the glass in our DFT code, 6 runs (117 atoms): 114 to 294 s each on 16 vCPUs (AMD EPYC, Intel Xeon).", "levels of the glass in our DFT code, once with HSE06 and twice with dielectric-dependent PBE0, 6 runs (117 atoms): 205 to 374 s each on 16 vCPUs (AMD EPYC, Intel Xeon).", "melt and quench of the insulator on the channel with PET-MAD, 10 runs (242 atoms): 993 to 1,383 s each on 16 vCPUs (AMD EPYC).", "r²SCAN relaxation of the stack in our DFT code, 10 runs (242 atoms): 190 to 1,127 s each on 16 vCPUs (AMD EPYC, Intel Xeon)."]}